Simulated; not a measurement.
{"formula": "ZnTe", "space_group": "P6_3mc", "property": "point defect", "of": {"defect": "O on Te's site", "site": ["Te", "2b", "1/3", "2/3", 0.8438]}, "method": {"name": "r²SCAN+rVV10 supercell at one k-point, searched from several starting structures in PBEsol, corrected for its size, and set against HSE06's band edges", "program": "VASP 6.6.1, with our DFT code for the band edges and the permittivity, and pydefect 0.10.1 for the correction"}, "notes": ["Charges from +2 to −2 were calculated, in a supercell of 112 atoms whose images lie 11.4 Å apart. There, at one mean-value k-point, away from Γ, VASP relaxed 19 defect structures with PBEsol, and then, with r²SCAN+rVV10, the best at each charge that the defect held. A relaxation stops, often at its first step in the second functional, once it is predicted to gain under 4 meV more in the first or 8 meV in the second, and that gain is counted. One that runs out of steps may have up to 50 meV left. The size correction (after Kumagai and Oba) uses a static permittivity of 10.2 to 10.3 by axis. Of three sites it is on the one that is lowest at a charge of 0, by 0.00 and 0.01 eV in PBEsol. Its other charges were started only there, and on another site its levels may differ. Of the four sites that Te has, only three were calculated.", "O₂ is taken as no richer than at 1000 K and 1 bar, and all else is at 0 K.", "The remaining notes are on the crystal's structure and ground state.", "A crystal with this formula and space group has been made, but this one began from another, predicted structure, and needn't have the same arrangement of atoms.", "The gap in r²SCAN+rVV10 is typically 20 to 30% too narrow, by our tests.", "With spin–orbit coupling a gap in r²SCAN+rVV10 is usually too narrow, so it needn't be nearer the real one than the gap without."], "caution": "Some of these results are doubtful; see the notes after them.", "values": {"host_band_gap_eV": 2.33, "stable_charges": [0, -1, -2], "transition_levels": [{"charges": "0/-1", "above_valence_band_eV": 1.81, "below_conduction_band_eV": 0.52}, {"charges": "-1/-2", "above_valence_band_eV": 2.16, "below_conduction_band_eV": 0.16}], "formation_energy_with_fermi_level_at_valence_band_top_eV": {"0": 1.61, "-1": 3.42, "-2": 5.59}, "formation_energy_with_fermi_level_in_mid_gap_eV": 1.61, "growth_for_these_energies": {"favours_the_defect": "most", "chemical_potentials_from_elements_at_0_K_eV": {"O": -2.27, "Te": 0.0}, "in_equilibrium_with": ["solid ZnO from the Materials Project"]}, "unpaired_electrons": {"0": 0, "-1": 1, "-2": 0}, "capture_of_a_carrier": {"charge_before": -1, "captures": "hole", "zero_phonon_line_eV": 1.81, "relaxation_energy_eV": 0.11, "mean_phonon_energy_meV": 22, "huang_rhys_factor": 5.1, "classical_barrier_to_nonradiative_capture_eV": 6.3, "emission_peak_if_radiative_eV": 1.7, "emission_width_at_300_K_eV": 0.19}}, "structure": {"cell": {"a": 4.297, "c": 28.127}, "sites": [["Zn", "2a", 0, 0, 0], ["Zn", "2b", "1/3", "2/3", 0.1248], ["Zn", "2b", "1/3", "2/3", 0.3752], ["Zn", "2b", "1/3", "2/3", 0.7499], ["Te", "2a", 0, 0, 0.0936], ["Te", "2b", "1/3", "2/3", 0.2184], ["Te", "2b", "1/3", "2/3", 0.4687], ["Te", "2b", "1/3", "2/3", 0.8438]], "relaxed_in": "r²SCAN+rVV10", "starting_structure": "a guess, made by putting other elements into another crystal's structure, and relaxing or resizing it with learned potentials"}, "ground_state": {"method": "r²SCAN+rVV10", "program": "our DFT code", "energy_above_hull_meV_per_atom": 0, "magnetic_order": "none"}, "notes_on_the_results": {"notes": ["Aligned by the mean electrostatic potential, HSE06's valence-band top lies 0.26 eV below r²SCAN+rVV10's, and its conduction-band bottom 0.22 eV above r²SCAN+rVV10's, whose gap is 1.85 eV with the supercell's settings. These values leave out spin–orbit coupling, which narrows the ground state's gap by 0.27 eV. Unless it is said below, a deep level stays put while those edges move, so its depth changes by that edge's shift.", "At a charge of 0, it has 4 Zn at 2.09 Å, where Te had 4 Zn at 2.64 Å. At a charge of −1, with one unpaired electron and 50% of the atoms' spin on five Zn and one O, it has 4 Zn at 2.06 Å, where Te had 4 Zn at 2.64 Å. At a charge of −2, it has 4 Zn at 2.03 Å, where Te had 4 Zn at 2.64 Å.", "At a charge of −1 the defect can capture a hole from the valence-band top, which frees 1.81 eV. The atoms then move, by 2.0 amu^½ Å in mass-weighted distance, and give 0.11 eV to phonons, so the emission peaks at 1.70 eV. By the forces that set off that motion, the phonons' mean energy is 22 meV, and so the Huang–Rhys factor is 5.1. That makes the band 0.12 eV wide at half its height in the cold, and 0.19 eV at 300 K. The two states' parabolas cross 6.3 eV up, which is the classical barrier to capture without light. Any error in HSE06's gap passes into these energies. Stiff modes rule the phonons' mean energy, so the Huang–Rhys factor is a lower bound. In our tests in GaN, this method's emission peaks were 0.15 to 0.9 eV too low.", "That near the conduction-band bottom, and at so high a charge, (−1/−2) may not lie in the gap at all, given the error of the correction for the cell's size.", "With the Fermi level at the valence-band top, the formation energy is 3.39 eV at a charge of +2. By these runs that charge is never stable, and in a larger cell the defect may not keep it.", "The level (−1/−2) lies inside r²SCAN's own conduction band, and would leave the gap if it moved with that edge to HSE06's. An electron that might trap itself beside it wasn't sought. Only the nearest neighbours are listed, so longer bonds may be left out.", "Another form of this crystal is 1 meV per atom lower, so this one may be unstable to a distortion that this supercell can't hold."], "on_the_method": {"known_error": "This sort of defect wasn't checked systematically, but donors' levels deeper than 0.1 eV were 0.4 eV from measured ones on average, and anion vacancies' 0.6 eV; formation energies were 0.5 eV off for Schottky and Frenkel pairs, nearly all in halides, and a like calculation of neutral oxygen vacancies was 0.8 eV off."}}, "run_times": {"this_property": ["Our DFT code, r²SCAN single point, 2 runs (16 atoms): 14 s (27 k-points) and 42 s (162 k-points) on 4 vCPUs (AMD EPYC).", "Our DFT code, r²SCAN single point with band energies (16 atoms, 27 k-points, bands at 32 k-points): 18 s on 16 vCPUs (AMD EPYC).", "Our DFT code, r²SCAN single point with band energies (16 atoms, 27 k-points, bands at 3 k-points): 12 s on 4 vCPUs (AMD EPYC).", "Our DFT code, HSE06 single point with band energies (16 atoms, 27 k-points, bands at 1 k-point): 2.3 min on 16 vCPUs (Intel Xeon).", "Our DFT code, r²SCAN single point with band energies (16 atoms, 49 k-points, bands at 4 k-points): 15 s on 4 vCPUs (Intel Xeon).", "Our DFT code, r²SCAN DFPT Γ-point phonons, permittivity and Born charges with their ground state (16 atoms, 49 k-points, 200-point k-mesh for the density and further k-points of its own for the field's response): 2.6 min on 16 vCPUs (Intel Xeon).", "pydefect, finite-size charge corrections, 17 runs: 2 to 4 s each on 4 vCPUs (AMD EPYC), summing to 49 s.", "Its runs, timed or not, include those on the perfect crystal, and any on an element, but not those behind its hull of competing phases."]}}